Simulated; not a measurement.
{"subject": "Diffusion of one Rh adatom on bare θ-TaN(0001), ending in Ta", "series": ["Adatoms on bare θ-TaN(0001), ending in Ta, in which the adatom changes", "Rh adatoms on bare faces of compounds and semiconductors, in which the substrate changes"], "substrate": "The cell has Ta₄₈N₃₆ and one adatom, in 10.15 × 10.15 Å at 120°, and is 24.1 Å high. The slab was cut from the bulk crystal, with 7 atomic layers, and Ta outermost on both sides. The lowest 3 are held at the bulk's places. Its lattice constants are r²SCAN+rVV10's. θ-TaN has the structure of WC, and isn't the usual hexagonal phase, ε. Barrier films are mostly cubic or amorphous. The clean slab was relaxed in each semilocal method, also from one random shake, which found nothing lower by over 0.02 eV.", "method": {"rev-vdW-DF2": "Plane-wave PAW in the DFT code, with a cutoff of 510 eV (the middle of a smooth one), 3 × 3 k-points centred on Γ, Gaussian smearing of 0.15 eV extrapolated to zero, and a dipole correction. Sites and saddles were run without spin, unless a test of each found a lower magnetic state. Each site and saddle is converged to 0.03 eV/Å on DFT's own forces, and each saddle's DFT curvature along its path is negative or nearly zero, unless a doubt says otherwise. Forces had an SCF tolerance of 1e-6 eV an atom, which is looser than the default. Each energy had the default, and the program's search for lower electronic states. In a magnetic slab that search keeps the order of the slab's moments.", "r²SCAN+rVV10": "Converged in the same way in the same cell, with a cutoff of 510 eV. rev-vdW-DF2's points didn't give its barriers, so it had a search of its own, from those paths.", "RPBE": "Converged in the same way in the same cell, with a cutoff of 510 eV. Its points began at rev-vdW-DF2's, and it had no search of its own for other sites or paths.", "search": "The learned potential PET-MAD-S v1.6.0 and then PET-OMat-S v1.0.0, corrected to this case's 48 rev-vdW-DF2 points, proposed the structures. From 6 unlike places it found 2 sites and traced 2 paths between sites. Exchange with the surface's atoms isn't covered. Every energy here is DFT's, but which sites a saddle joins, and the stability of each point in other directions, rest on that corrected potential.", "left_out": "The energies have no zero-point or thermal part, and no spin–orbit coupling. The cell is neutral, and the surface has no defects but those named."}, "known_errors": ["Against 87 measured barriers on flat faces, mostly of metals, r²SCAN+rVV10's median error is 26% (0.08 eV), more often too high than too low, which misses our mark of 20%. Between cases that share an adatom or a substrate and differ by over 0.1 eV, it has the right order in 169 of 186 pairs, with a mean error of 47% of the mean difference. The measurements have errors too, and those of different laboratories sometimes differ severalfold. Only 9 of them aren't on metals (Ge(001), Si(001), TiO2(110), graphene), and there the median error is 31% (0.09 eV), or 26% in PBEsol.", "Against 26 measured adsorption energies of metal atoms, nearly all on metals, r²SCAN+rVV10's median error is 26% (0.53 eV; always guessing the measured median gives 15%), and it binds too strongly in 21. That misses our mark of 10%.", "A harder search from other starts, begun on another potential, was made for 19 random cases of this sort (4 slower ones, on the less symmetric faces above all, had not ended, and may do worse). It changed 1 of 18 barriers by over 0.03 eV (+0.12 eV), and 3 more had a value in only one of the searches. Rearranged structures are only met by chance, and it met one over 0.1 eV below the usual search's lowest in 4 of those cases. In one its lowest site was 0.1 eV (3%) lower.", "Thicker or wider slabs of this sort weren't tried with an adatom."], "meanings": "An adsorption energy is from the clean slab and the free atom, and is negative where the atom binds. A barrier for hopping is the highest saddle on the lowest route that was found from the adatom's lowest site to a copy of it, less that site's energy. A structure counts as rearranged, and not as a site, if an atom of the slab has left its place, or if the adatom lies over 2 Å below where it would touch the slab from above (by covalent radii).", "doubts": ["Some of these results are doubtful; see the notes after them."], "energies_eV": {"barrier for hopping, in the easiest direction": {"rev-vdW-DF2": 0.465, "r²SCAN+rVV10": 0.45, "RPBE": 0.426}, "adsorption energy": {"rev-vdW-DF2": -7.093, "r²SCAN+rVV10": -6.75, "RPBE": -6.204}}, "agreement_between_methods": ["The barrier for hopping spans 0.039 eV among these 3 methods, or 9% of their mean size.", "The adsorption energy spans 0.889 eV among these 3 methods, or 13% of their mean size.", "They agree on the sign of each energy that more than one of them gives."], "rates_per_second": {"about": "At 25, 100, 250 and 400 °C, for crossing one copy of that saddle from the site that its barrier counts from, by transition-state theory with no tunnelling or recrossing. Every method takes rev-vdW-DF2's prefactors, which treat the adatom alone, on a held slab, as a quantum harmonic oscillator. The prefactors haven't been checked against measurements, and an error of 0.1 eV in a barrier changes a rate 49-fold at 25 °C and 5.6-fold at 400 °C.", "hopping, in the easiest direction": {"prefactor": "2.8e12, 2.8e12, 2.7e12, 2.7e12 (from vibrations of 3.0, 3.0 and 6.5 THz at the site, and 3.5 and 6.2 THz across the saddle)", "rev-vdW-DF2": "3.8e4, 1.4e6, 9.1e7, 9.0e8", "r²SCAN+rVV10": "6.8e4, 2.3e6, 1.3e8, 1.2e9", "RPBE": "1.7e5, 4.9e6, 2.2e8, 1.8e9", "fastest_over_slowest": "4.6, 3.4, 2.4, 2"}}, "routes_in_rev-vdW-DF2": {"barrier for hopping, in the easiest direction": "Routes of this height span the whole plane. On the corrected potential one of them has 2 moves, of 1.7 and 1.7 Å, and advances by (2.5, 1.5) Å."}, "sites_and_saddles_in_rev-vdW-DF2": {"lowest site": {"nearest_neighbours_A": "3 Ta at 2.52", "height_over_the_clean_slab's_outermost_atom_A": 1.88, "most_displaced_atom_of_the_slab": "Ta, by 0.03 Å", "adatom's_Bader_charge_e": -0.84, "adatom's_Hirshfeld_moment_muB": 0.0, "change_in_the_work_function_eV": -0.42, "atoms_around_the_adatom_A": "Rh 0.00 0.00 0.00; Ta 1.71 0.00 -1.85; Ta -0.86 -1.48 -1.86; Ta -0.85 1.48 -1.86; N 0.00 0.00 -3.33; Ta -3.37 0.00 -1.87; Ta 1.69 -2.92 -1.87; Ta 1.69 2.92 -1.87"}, "saddle of the hop": {"energy_over_the_lowest_site_eV": 0.465, "nearest_neighbours_A": "2 Ta at 2.46, 1 Ta at 2.83", "height_over_the_clean_slab's_outermost_atom_A": 1.9, "most_displaced_atom_of_the_slab": "Ta, by 0.08 Å", "adatom's_Bader_charge_e": -0.87, "adatom's_Hirshfeld_moment_muB": 0.0, "change_in_the_work_function_eV": -0.41, "adatom's_rough_share_of_the_motion_along_the_path": 0.97, "atoms_around_the_adatom_A": "Rh 0.00 0.00 0.00; Ta 0.33 -1.52 -1.90; Ta 0.33 1.52 -1.90; Ta -2.16 0.00 -1.83; Ta 2.86 0.00 -1.86; N 1.19 0.00 -3.35; N -1.36 -1.48 -3.37; N -1.36 1.48 -3.37; Ta -2.21 -2.95 -1.90; Ta -2.21 2.95 -1.90"}, "other site 1": {"energy_over_the_lowest_site_eV": 0.422, "nearest_neighbours_A": "1 Ta at 2.53, 2 Ta at 2.54", "height_over_the_clean_slab's_outermost_atom_A": 1.89, "most_displaced_atom_of_the_slab": "Ta, by 0.04 Å", "adatom's_Bader_charge_e": -0.9, "adatom's_Hirshfeld_moment_muB": 0.0, "change_in_the_work_function_eV": -0.38, "atoms_around_the_adatom_A": "Rh 0.00 0.00 0.00; Ta 0.86 1.49 -1.87; Ta 0.85 -1.49 -1.87; Ta -1.72 0.00 -1.87; N 1.70 0.00 -3.35; N -0.85 1.47 -3.36; N -0.85 -1.48 -3.36; Ta 3.39 0.00 -1.88; Ta -1.70 2.94 -1.88; Ta -1.70 -2.94 -1.88"}}, "in_the_other_searches": {"r²SCAN+rVV10": {"lowest site": {"nearest_neighbours_A": "3 Ta at 2.51", "size_of_the_adatom's_moment_muB": 0.04}, "saddle of the easiest hop": {"nearest_neighbours_A": "2 Ta at 2.44, 1 Ta at 2.86", "size_of_the_adatom's_moment_muB": 0.09}}}, "clean_surface": {"work_function_eV": {"rev-vdW-DF2": 5.22, "r²SCAN+rVV10": 5.22, "RPBE": 4.92}, "top_layer's_d_band_centre_from_the_Fermi_level_eV": {"rev-vdW-DF2": {"Ta": 1.27}}, "largest_Hirshfeld_moment_of_an_atom_muB": {"rev-vdW-DF2": 0.0, "r²SCAN+rVV10": 0.32, "RPBE": 0.0}}, "free_atom": {"moment_muB": {"rev-vdW-DF2": 3.0, "r²SCAN+rVV10": 3.0, "RPBE": 3.0}}, "notes_on_the_results": {"doubts": ["For the clean slab, the program warned in r²SCAN+rVV10 that a lower magnetic order may exist.", "For the clean slab, the program warned in r²SCAN+rVV10 that it couldn't confirm the electronic state as the lowest.", "The clean slab is magnetic in r²SCAN+rVV10 (up to 0.32 μB on an atom), but not in rev-vdW-DF2 and RPBE. That magnetism may be an error of the functional, which its values then carry."]}, "run_times": ["r²SCAN+rVV10 relaxation of a clean slab (84 atoms): 3,736 s on 16 vCPUs (AMD EPYC).", "rev-vdW-DF2 relaxation of a clean slab, 2 runs (84 atoms): 76 to 416 s each on 16 vCPUs (AMD EPYC).", "search for sites and paths on the learned potential PET-MAD-S v1.6.0 (85 atoms): 147 s on 8 vCPUs (AMD EPYC).", "rev-vdW-DF2 single points that steer the search in the DFT code, 3 runs (85 atoms): 48 to 273 s each on 16 vCPUs (AMD EPYC).", "search for sites and paths on the learned potential PET-OMat-S v1.0.0, corrected to the DFT points so far, 9 runs (85 atoms): 93 to 208 s each on 8 vCPUs (AMD EPYC, Intel Xeon).", "rev-vdW-DF2 points that settle a minimum, and its search for lower states, in the DFT code, 3 runs (85 atoms): 448 to 1,125 s each on 16 vCPUs (AMD EPYC).", "rev-vdW-DF2 points that settle a saddle, and its search for lower states, in the DFT code, 2 runs (85 atoms): 1,341 to 1,362 s each on 16 vCPUs (AMD EPYC).", "rev-vdW-DF2 single point of a clean slab, with the search for lower states, in the DFT code (84 atoms): 363 s on 16 vCPUs (AMD EPYC).", "rev-vdW-DF2 states of a free atom in the DFT code (1 atoms): 38 s on 8 vCPUs (AMD EPYC).", "rev-vdW-DF2 single points for the adatom's vibrations in the DFT code, 2 runs (85 atoms): 217 to 241 s each on 16 vCPUs (AMD EPYC).", "r²SCAN+rVV10 single point of a clean slab, with the search for lower states, in the DFT code (84 atoms): 2,567 s on 16 vCPUs (AMD EPYC).", "r²SCAN+rVV10 states of a free atom in the DFT code (1 atoms): 51 s on 8 vCPUs (AMD EPYC).", "r²SCAN+rVV10 points that settle a minimum, and its search for lower states, in the DFT code, 2 runs (85 atoms): 3,056 to 5,127 s each on 16 vCPUs (AMD EPYC).", "r²SCAN+rVV10 points that settle a saddle, and its search for lower states, in the DFT code (85 atoms): 1,239 s on 16 vCPUs (AMD EPYC).", "r²SCAN+rVV10 single points that steer the search in the DFT code (85 atoms): 1,190 s on 16 vCPUs (AMD EPYC).", "r²SCAN+rVV10 points that settle a saddle, and its search for lower states, in the DFT code (85 atoms): 458 s on one H100.", "RPBE relaxation of a clean slab, 2 runs (84 atoms): 134 to 441 s each on 16 vCPUs (AMD EPYC).", "RPBE single point of a clean slab, with the search for lower states, in the DFT code (84 atoms): 514 s on 16 vCPUs (AMD EPYC).", "RPBE states of a free atom in the DFT code (1 atoms): 24 s on 8 vCPUs (AMD EPYC).", "RPBE points that settle a minimum, and its search for lower states, in the DFT code (85 atoms): 529 s on 16 vCPUs (AMD EPYC).", "RPBE points that settle a saddle, and its search for lower states, in the DFT code (85 atoms): 1,551 s on 16 vCPUs (AMD EPYC)."]}